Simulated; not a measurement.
{"formula": "Bi3InMo2O12", "space_group": "C2/c", "property": "point defect", "of": {"defect": "In on Bi's site", "site": ["Bi", "4e", 0, 0.1601, 0.25]}, "method": {"name": "DD-RSH-CAM supercell at one k-point, with the atoms held where r²SCAN left them after a search in PBEsol, and corrected for its size", "program": "VASP 6.6.1, with our DFT code for the band gap and the permittivities, and pydefect 0.10.1 for the correction"}, "notes": ["Each charge's spin was chosen at a k-point that splits degenerate levels, and in PBEsol unless another came close there, so a higher one may be the true one. Only the nearest neighbours are listed, so longer bonds may be left out.", "The remaining notes are on the crystal's structure and ground state.", "With spin–orbit coupling a gap in r²SCAN is usually too narrow, so it needn't be nearer the real one than the gap without."], "caution": "Some of these results are doubtful; see the notes after them.", "structure": {"cell": {"a": 17.058, "b": 11.62, "c": 5.37, "beta": 104.87}, "sites": [["Bi", "4e", 0, 0.1601, 0.25], ["Bi", "8f", 0.1563, 0.3822, 0.4352], ["In", "4e", 0, 0.5937, 0.25], ["Mo", "8f", 0.1683, 0.1276, 0.9274], ["O", "8f", 0.0516, 0.2921, 0.5255], ["O", "8f", 0.0854, 0.477, 0.0869], ["O", "8f", 0.0957, 0.0428, 0.7197], ["O", "8f", 0.1159, 0.2146, 0.118], ["O", "8f", 0.2163, 0.2126, 0.7381], ["O", "8f", 0.2466, 0.045, 0.1326]], "relaxed_in": "r²SCAN", "starting_structure": "a guess, made by putting other elements into another crystal's structure, and relaxing or resizing it with learned potentials"}, "values": {"host_band_gap_eV": 4.71, "stable_charges": null, "transition_levels": [{"charges": "+4/+3", "above_valence_band_eV": 1.06, "below_conduction_band_eV": 3.66}, {"charges": "+3/0", "above_valence_band_eV": null, "below_conduction_band_eV": null}, {"charges": "0/-1", "above_valence_band_eV": 3.58, "below_conduction_band_eV": 1.13}, {"charges": "-1/-2", "above_valence_band_eV": 3.9, "below_conduction_band_eV": 0.81}]}, "ground_state": {"method": "r²SCAN", "program": "our DFT code", "energy_above_hull_meV_per_atom": 0, "magnetic_order": "none"}, "notes_on_the_results": {"notes": ["Charges from +4 to −2 were calculated, in a supercell of 72 atoms whose images lie 10.6 Å apart. There, at one mean-value k-point, away from Γ, VASP relaxed 23 defect structures with PBEsol, and then, with r²SCAN, the best at each charge that the defect held. A relaxation stops, often at its first step in the second functional, once it is predicted to gain under 4 meV more in the first or 8 meV in the second, and that gain is counted. One that runs out of steps may have up to 50 meV left. The size correction (after Kumagai and Oba) uses a static permittivity of 21 to 27 by axis. Of two sites it is on the one that is lowest at a charge of −2, by 0.09 eV in PBEsol. Its other charges were started only there, and on another site its levels may differ.", "VASP then ran DD-RSH-CAM on eight of the defect's structures and on the perfect cell, with the atoms held. Those are the states that were stable in r²SCAN or might become so, and the hybrid hasn't tested any other charge. The valence-band top is the perfect cell's highest level, moved by r²SCAN's step from its k-point to the true top, and the gap of 4.7 eV is DD-RSH-CAM's by our DFT code. These values leave out spin–orbit coupling, which narrows the ground state's gap by 0.15 eV. DD-RSH-CAM's share of exact exchange falls from 100% at short range to 20% at long range, which is the inverse of the crystal's electronic permittivity, and is half way between at 0.4 Å. Where a band edge is made of d levels whose shell isn't full, DD-RSH-CAM's gap can be far too wide: by 1 to 3 eV in the monoxides from MnO to NiO (Liu et al., 2020, J. Phys.: Condens. Matter 32, 015502). In our tests it is 0.7 eV too wide in TiO₂, whose shell is empty, and in LiCoO₂, whose cobalt has no moment, it is 6.5 eV where HSE06 gives 4.2.", "The study in r²SCAN has these doubts. The closed shell at a charge of +2 came out unstable beside a stable open one, from whose structure it wasn't started. So a lower form or spin of it may have been missed, and its energy and levels aren't settled. The hybrid ran only on its structures, so a level beside a charge of +2 isn't settled here either.", "As the Fermi level rises through the gap, the defect's charge seems to go from +4 to +3, then 0, then −1, then −2. (+4/+3) lies 1.06 eV above the valence-band top and 3.66 eV below the conduction-band bottom. (+3/0) isn't settled, and came out 1.23 eV above the valence-band top and 3.48 eV below the conduction-band bottom. It takes more than one electron at once (negative U), and there the charge +2 lies 0.34 eV higher and +1 lies 0.81 eV higher. (0/−1) lies 3.58 eV above the valence-band top and 1.13 eV below the conduction-band bottom. (−1/−2) lies 3.90 eV above the valence-band top and 0.81 eV below the conduction-band bottom.", "Counting from the valence-band top, the study from r²SCAN's energies, in HSE06's gap of 4.0 eV, has (+4/+3) at 0.39 eV; (+3/0) at 0.56 eV; (0/−1) at 3.08 eV; (−1/−2) at 3.32 eV. That puts (+4/+3) 3.57 eV, (+3/0) 3.40 eV, (0/−1) 0.87 eV and (−1/−2) 0.64 eV below HSE06's conduction-band bottom. Not all of that study's levels are settled.", "At a charge of −2, it has 4 O at 2.35 to 2.56 Å, where Bi had 4 O at 2.16 to 2.35 Å. At a charge of −1, with one unpaired electron and 56% of the atoms' spin on one In, it has 4 O at 2.19 to 2.37 Å, where Bi had 4 O at 2.16 to 2.35 Å. At a charge of 0, it has 7 O at 2.17 to 2.52 Å, where Bi had 4 O at 2.16 to 2.35 Å. At a charge of +3, with one unpaired electron and 90% of the atoms' spin on two O, it has 6 O at 2.21 to 2.29 Å, where Bi had 4 O at 2.16 to 2.35 Å (of which 2 O are now 2.75 to 2.83 Å away), and lies 0.8 Å off the site, and 2 O atoms have moved 0.8 to 1.0 Å off their sites, and two O have formed a bond of 1.34 Å. At a charge of +4, with two unpaired electrons and 91% of the atoms' spin on two O, it has 6 O at 2.17 to 2.29 Å, where Bi had 4 O at 2.16 to 2.35 Å (of which 2 O are now 2.77 to 2.82 Å away), and lies 0.9 Å off the site, and one O atom has moved 1.1 Å off its site, and two O have formed a bond of 1.25 Å.", "At a charge of +4, DD-RSH-CAM leaves a force of 4.0 eV/Å, net of any in the perfect cell, on an atom, so that state might gain up to some tenths of an eV by relaxing.", "In the study in r²SCAN, the last hole at a charge of +4 is bound hardly more deeply, if at all, than one that traps itself in the perfect crystal, which gains 0.35 eV with its self-interaction avoided. So it may belong or pass to the host, and that charge may not be stable. In the study in r²SCAN, the last electron at a charge of −2 is bound hardly more deeply, if at all, than one that traps itself in the perfect crystal, which gains 0.58 eV with its self-interaction avoided. So it may belong or pass to the host, and that charge may not be stable.", "The remaining notes are on the crystal's structure and ground state.", "The ground state's band edges weren't searched for again with spin–orbit coupling, so its gap with that may be too wide.", "Without spin–orbit coupling, a wide gap in r²SCAN of an oxide of Bi is typically within about 10% of the measured edge of absorption."], "on_the_method": {"known_error": "This sort of defect wasn't checked systematically, but donors' levels deeper than 0.1 eV were 0.4 eV from measured ones on average, and anion vacancies' 0.2 eV."}}, "run_times": {"this_property": ["Our DFT code, r²SCAN DFPT permittivity and Born charges with their ground state (36 atoms, 24 k-points, further k-points of its own for the field's response): 33 s on 16 vCPUs (AMD EPYC).", "Our DFT code, RPA@r²SCAN dielectric matrix at one q-point with its ground state (36 atoms, 2 k-points, 2,146 empty bands, 100 eV screening cutoff): 75 s on 16 vCPUs (AMD EPYC).", "Our DFT code, DD-RSH-CAM single point (36 atoms, 12 k-points): 90 s on 16 vCPUs (AMD EPYC).", "Our DFT code, DD-RSH-CAM's screened stand-in single point with band energies (36 atoms, 12 k-points, bands at 4 k-points): 2.8 min on 16 vCPUs (AMD EPYC).", "Our DFT code, r²SCAN single point (36 atoms, 24 k-points): 15 s on 4 vCPUs (AMD EPYC).", "Our DFT code, r²SCAN single point (36 atoms, 105 k-points): 13 s on 16 vCPUs (AMD EPYC).", "Our DFT code, HSE06 single point with band energies (36 atoms, 12 k-points, bands at 4 k-points): 4.5 min on 16 vCPUs (Intel Xeon).", "Our DFT code, r²SCAN single point with band energies (36 atoms, 45 k-points, bands at 4 k-points): 21 s on 16 vCPUs (Intel Xeon).", "Our DFT code, r²SCAN DFPT Γ-point phonons, permittivity and Born charges with their ground state (36 atoms, 24 k-points, further k-points of its own for the field's response): 4.0 min on 16 vCPUs (Intel Xeon).", "pydefect, finite-size charge corrections, 40 runs: 2 to 4 s each on 4 vCPUs, summing to 93 s.", "Its runs, timed or not, include those on the perfect crystal, and the semilocal search for the defect's structures."]}}